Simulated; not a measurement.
{"formula": "YBiO4", "space_group": "P2/c", "property": "point defect", "of": {"defect": "interstitial H"}, "method": {"name": "HSE06 supercell at one k-point, with the atoms held where r²SCAN left them after a search in PBEsol, and corrected for its size", "program": "VASP 6.6.1, with our DFT code for the band gap and the permittivities, and pydefect 0.10.1 for the correction", "known_error": "Hydrogen's levels were 0.09 eV from measured ones on average in eight semiconductors."}, "notes": ["Charges from +1 to −1 were calculated, in a supercell of 72 atoms whose images lie 9.6 Å apart. There, at one mean-value k-point, away from Γ, VASP relaxed twelve defect structures with PBEsol, and then, with r²SCAN, the best at each charge that the defect held. A relaxation stops, often at its first step in the second functional, once it is predicted to gain under 4 meV more in the first or 8 meV in the second, and that gain is counted. One that runs out of steps may have up to 50 meV left. The size correction (after Kumagai and Oba) uses a static permittivity of 18 to 32 by axis.", "Only its likeliest places were calculated, so a lower one may have been missed. Only the nearest neighbours are listed, so longer bonds may be left out.", "A shallow level's depth isn't the hybrid's own, since the model takes its mass and permittivity from the study in r²SCAN.", "The remaining notes are on the crystal's structure and ground state.", "The gap in r²SCAN is typically 20 to 30% too narrow, by our tests."], "caution": "Some of these results are doubtful; see the notes after them.", "values": {"host_band_gap_eV": 2.16, "stable_charges": [1, 0], "transition_levels": [{"charges": "+1/0", "above_valence_band_eV": 2.15, "below_conduction_band_eV": 0.01, "kind": "shallow donor"}]}, "structure": {"cell": {"a": 5.251, "b": 5.509, "c": 5.469, "beta": 94.39}, "sites": [["Y", "2e", 0, 0.2341, 0.25], ["Bi", "2f", 0.5, 0.7147, 0.25], ["O", "4g", 0.2442, 0.0593, 0.5709], ["O", "4g", 0.2529, 0.4508, 0.9779]], "relaxed_in": "r²SCAN", "starting_structure": "a calculated one, made by putting other elements into a structure from the Materials Project or the Crystallography Open Database and relaxing it with the learned potential PET-OMat"}, "ground_state": {"method": "r²SCAN", "program": "our DFT code", "energy_above_hull_meV_per_atom": 0, "magnetic_order": "none"}, "notes_on_the_results": {"notes": ["VASP then ran HSE06 on two of the defect's structures and on the perfect cell, with the atoms held. Those are the states that were stable in r²SCAN or might become so, and the hybrid hasn't tested any other charge. The valence-band top is the perfect cell's highest level, moved by r²SCAN's step from its k-point to the true top, and the gap of 2.2 eV is HSE06's by our DFT code. These values leave out spin–orbit coupling, which widens the ground state's gap by 0.03 eV.", "As the Fermi level rises through the gap, the defect's charge goes from +1 to 0. (+1/0) is shallow: no deeper state of its electron was found, and a hydrogen-like model with a calculated band mass of 0.4 free-electron masses binds it by roughly 0.011 eV. No negative state was found to be stable in the gap.", "Counting from the valence-band top, the study from r²SCAN's energies, in the same gap, has (+1/0) shallow, about 0.011 eV from the conduction-band bottom by a hydrogen-like model.", "At a charge of +1, it has 1 O at 1.02 Å.", "In HSE06 some of the charge is in a band at a charge of 0, so that state is left out.", "These further numbers aren't settled. A state at a charge of 0 isn't counted, since some of the charge is in a band. If it is counted, then by HSE06's own states, at +1 and 0, (+1/0) lies 0.46 eV inside the conduction band. The energy of so spread an electron depends on the cell. At its one k-point, the perfect crystal's lowest empty level lies 0.59 eV above the conduction-band bottom, and the electron gains up to 0.14 eV by exchange with itself."]}, "run_times": {"this_property": ["Our DFT code, r²SCAN single point (12 atoms, 60 k-points): 5 s on 4 vCPUs (Intel Xeon 6975P-C).", "Our DFT code, HSE06 single point with band energies (12 atoms, 90 k-points, bands at 1 k-point): 70 s on 16 vCPUs (AMD EPYC).", "Our DFT code, r²SCAN single point with band energies (12 atoms, 126 k-points, bands at 4 k-points): 10 s on 4 vCPUs (AMD EPYC).", "Our DFT code, r²SCAN DFPT Γ-point phonons, permittivity and Born charges with their ground state (12 atoms, 150 k-points, further k-points of its own for the field's response): 2.1 min on 16 vCPUs (AMD EPYC).", "pydefect, finite-size charge corrections, 19 runs: 2 to 4 s each on 4 vCPUs, summing to 57 s.", "Its runs, timed or not, include those on the perfect crystal, and the semilocal search for the defect's structures."]}}